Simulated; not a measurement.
{"material": "amorphous Al₄₉Y₂₉Hf₂₂ oxide", "family": "amorphous high-κ oxides", "design": {"base": "Al", "second": "Y", "second_percent": 29, "third": "Hf", "third_percent": 22, "fourth": null, "fourth_percent": 0, "nitrogen": 0}, "nominal_atomic_percent": {"Al": 18.77, "Hf": 8.43, "O": 61.69, "Y": 11.11}, "method": "The learned potential PET-MAD-S 1.6 cooled 6 melts of about 100 atoms (starting temperature 4300 to 4400 K) at 94 to 98 K/ps, with its pressure corrected to DFT's, to 45% of their starting temperature, and then to 300 K in a few ps. r²SCAN+rVV10 then relaxed each glass's atoms and volume at 0 K. Springs kept the hot anions from pairing. So fast a quench leaves more disorder than a real glass has, and the composition may really crystallise or unmix. VASP then calculated the cells in r²SCAN+rVV10 at one k-point, without spin. A cell counts as relaxed if no force is over 0.15 eV/Å. A learned potential proposes how the ions follow a strain or a field, and directions in which it slides are pinned. That can leave one cell's modulus a fifth too high. The moduli are Voigt's averages, an upper bound. Neighbours are counted within 1.32 times the cation's usual distance to its three nearest anions, and their means are over the cations. The mean bond length averages each kind of bond's median. The formation energy is from the elements' crystals and molecules, whose runs had their own cutoff and k-meshes, with no correction. The electrons' responses are plain r²SCAN's. The spectrum is of independent electrons on a finer mesh, with the empty bands raised by HSE06's shift. Tauc's line is fitted where α is 30,000 to 200,000 per cm, and no gap is given where it ends well below the cells' lowest transitions. The index is at 633 nm, from ε∞ in a finite field, with that spectrum's dispersion.", "check_against_measurements": {"summary": "Against measurements on dense films and bulk glasses of oxides and oxynitrides, this method's mean error, and its root-mean-square error in a change, were: density 1% low and 5% (45 cases); Young's modulus 18% low and 21% (29 cases); index 1% high and 3% (34 cases); dielectric constant κ 3% low and 37% (76 cases); Tauc gap 13% low and 23% (31 cases, and 1 with no value). Over amorphous materials of all sorts, they were 1% high and 2% for 50 bond lengths, and 1% high and 13% for 53 coordination numbers. No formation energy or thermal conductivity was compared.", "properties": {"density": {"bar": "met", "least_change_taken_as_resolved": "12%"}, "Young's modulus": {"bar": "missed, with an error in a change of 21% (23% among films), against a bar of 11% and 64% for predicting no change", "least_change_taken_as_resolved": "26%"}, "refractive index": {"bar": "missed, with an error in a change of 4.1% among films, against a bar of 3.5% and 19% for predicting no change", "least_change_taken_as_resolved": "7%"}, "dielectric constant κ": {"bar": "missed, with an error in a change of 37% (45% among films), against a bar of 15% and 90% for predicting no change", "least_change_taken_as_resolved": "57%"}, "Tauc gap": {"bar": "missed, with an error in a change of 23%, against a bar of 9% and 39% for predicting no change", "least_change_taken_as_resolved": "26%"}, "mean bond length": {"bar": "missed, with an error in a change of 2.7% among films, against a bar of 2% and 22% for predicting no change", "least_change_taken_as_resolved": "4%"}, "mean coordination number": {"bar": "missed, with an error in a change of 13% (15% among films), against a bar of 10% and 69% for predicting no change", "least_change_taken_as_resolved": "17%"}}}, "density_g_per_cm3": {"mean": 5.368, "standard_error": 0.035, "cells": 6}, "youngs_modulus_gpa": {"mean": 134.017, "standard_error": 4.133, "cells": 6}, "refractive_index": {"mean": 1.865, "standard_error": 0.008, "cells": 4}, "static_dielectric_constant": {"mean": 13.179, "standard_error": 0.269, "cells": 4}, "tauc_gap_ev": {"mean": 5.842, "standard_error": 0.035, "cells": 4}, "mean_coordination": {"mean": 5.455, "standard_error": 0.066, "cells": 6}, "mean_bond_length_angstrom": {"mean": 2.055, "standard_error": 0.006, "cells": 6}, "formation_energy_ev_per_atom": {"mean": -3.538, "standard_error": 0.006, "cells": 6}, "reuss_lower_bound_on_youngs_modulus_gpa": 118.277, "neighbours": {"Al": {"O": {"number": 4.451, "median_distance_angstrom": 1.791}}, "Hf": {"O": {"number": 6.255, "median_distance_angstrom": 2.105}}, "O": {"Al": {"number": 1.352, "median_distance_angstrom": 1.791}, "Hf": {"number": 0.858, "median_distance_angstrom": 2.105}, "Y": {"number": 1.177, "median_distance_angstrom": 2.321}}, "Y": {"O": {"number": 6.537, "median_distance_angstrom": 2.321}}}, "spectrum": {"note": "Near and below the gap it includes the defect states that so fast a quench leaves.", "photon_energy_ev": [4.8, 5.3, 5.8, 6.3, 6.8, 7.3, 7.8, 8.3, 8.8], "epsilon_2": [0.0, 0.004, 0.05, 0.201, 0.724, 1.565, 2.552, 3.36, 3.769]}, "notes_on_the_results": {"remarks": ["HSE06's highest filled and lowest empty levels at Γ, which may be a defect's, lie 5.38, 5.48, 5.07, 5.21 eV apart in the cells. It puts the six levels on each side of the gap 1.13 eV further apart, on average, than r²SCAN does.", "Tauc's line is fitted to the cells' mean r²SCAN spectrum of independent electrons, raised by that much, where α is 30,000 to 200,000 cm⁻¹. α first reaches 10,000 cm⁻¹ at 5.90 eV and 100,000 cm⁻¹ at 6.80 eV.", "The cells' own indices are 1.863, 1.841, 1.878, 1.876, and those cells' mean density is 5.366 g/cm³."]}, "run_times": ["melt and quench on the learned potential PET-MAD-S 1.6 (with VASP's single points, to correct its pressure), 6 runs (99 to 102 atoms): 3,064 to 4,604 s each on 4 vCPUs (Intel Xeon).", "r²SCAN+rVV10 relaxation in VASP, 6 runs (99 to 102 atoms): 276 to 887 s each on 16 vCPUs (AMD EPYC, Intel Xeon).", "r²SCAN response to a field in VASP, 4 runs (99 to 102 atoms): 790 to 992 s each on 16 vCPUs (AMD EPYC, Intel Xeon).", "r²SCAN+rVV10 force constants in VASP, 4 runs (99 to 102 atoms): 483 to 753 s each on 16 vCPUs (AMD EPYC, Intel Xeon).", "r²SCAN+rVV10 elastic constants in VASP, 6 runs (99 to 102 atoms): 701 to 1,122 s each on 16 vCPUs (AMD EPYC, Intel Xeon).", "HSE06 levels in VASP, 4 runs (99 to 102 atoms): 127 to 223 s each on 16 vCPUs (AMD EPYC, Intel Xeon).", "r²SCAN optical spectrum in VASP, 4 runs (99 to 102 atoms): 735 to 1,131 s each on 16 vCPUs (AMD EPYC)."]}